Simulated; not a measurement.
{"formula": "GeSb4S7", "space_group": "P2_1/m", "property": "refractive index and optical absorption", "method": {"name": "r²SCAN+rVV10 by independent particles, moved to HSE06's gap, without excitons, local fields, phonons or spin–orbit coupling", "program": "dft", "known_error": "In our tests on 54 crystals with direct gaps over 1.2 eV, it missed the refractive index measured below the gap by 3% on average, while Abbe numbers were about a quarter too high, and absorption near the edge was often only half the measured."}, "notes": ["Local fields would lower the index and the absorption most for light polarised perpendicular to its chains. If p, d or f levels of Sb form a band edge, spin–orbit coupling mixes them, which can brighten a weak or forbidden transition, though not one that parity forbids, and can shrink the spread between polarisations.", "The onsets share the error of HSE06's gap. In our tests on 150 semiconductors to which it gave 1 to 4 eV, HSE06 missed the measured gap by 0.3 eV on average, and was up to about 1 eV too narrow in ionic ones.", "Coordinates of k are in the reciprocal axes of the conventional cell.", "The remaining notes are on the crystal's structure and ground state.", "The gap in r²SCAN+rVV10 is typically 20 to 30% too narrow, by our tests."], "caution": "Some of these results are doubtful; see the notes after them.", "values": {"refractive_index_at_long_wavelengths": 3.35, "electronic_permittivity": 11.2, "refractive_index_at_589_nm": 4.05, "refractive_index_at_589_nm_by_polarisation": {"nearly perpendicular to the ab plane": 3.45, "at 5° from a": 4.19, "along b": 4.45}, "birefringence_at_long_wavelengths": 0.523, "birefringence_at_589_nm": 0.999, "abbe_number": null, "onset_of_direct_absorption_at_1_per_μm_eV": 1.82, "onset_above_band_gap_eV": 0.2, "onset_of_direct_absorption_at_10_per_μm_eV": 2.37, "direct_absorption_at_589_nm_per_μm": 3.2, "efficiency_of_an_ideal_solar_cell_0.5_μm_thick_by_direct_absorption_percent": 23.4}, "structure": {"cell": {"a": 11.343, "b": 3.814, "c": 13.97, "beta": 104.97}, "sites": [["Ge", "2e", 0.1377, 0.25, 0.2924], ["Sb", "2e", 0.4245, 0.25, 0.8759], ["Sb", "2e", 0.555, 0.25, 0.613], ["Sb", "2e", 0.8378, 0.25, 0.0272], ["Sb", "2e", 0.8479, 0.25, 0.4515], ["S", "2e", 0.0099, 0.25, 0.6088], ["S", "2e", 0.026, 0.25, 0.8923], ["S", "2e", 0.261, 0.25, 0.4617], ["S", "2e", 0.3926, 0.25, 0.0434], ["S", "2e", 0.5409, 0.25, 0.3172], ["S", "2e", 0.7386, 0.25, 0.7524], ["S", "2e", 0.7467, 0.25, 0.1744]], "relaxed_in": "r²SCAN+rVV10", "starting_structure": "a guess, made by putting other elements into another crystal's structure, and relaxing or resizing it with learned potentials"}, "ground_state": {"method": "r²SCAN+rVV10", "program": "dft", "energy_above_hull_meV_per_atom": 25, "magnetic_order": "none"}, "notes_on_the_results": {"notes": ["Every transition is moved up by 0.41 eV, which makes the least direct gap 1.75 eV, as in HSE06. The band gap in HSE06 is 1.63 eV, and without phonons nothing is absorbed between the two.", "The transition across r²SCAN+rVV10's least direct gap, at a point near k = (0.38, 0, 0.09), is weak: its Kane energy 2|p|²/m is 0.31 eV, as a mean over polarisations. The first transition at that point whose mean Kane energy is 1 eV or more lies 0.97 eV higher.", "Some polarisation reaches 1 per μm at 1.77 eV, and at 2.01 eV all of them do, a spread of 0.24 eV. The first polarisation lies at 10° from c and the last along b, 90° apart.", "Up to 9 eV, the mean ε₂, smoothed, has a peak of 19 at 4.0 eV.", "Light of 589 nm lies above the direct gap, so the index there is the real part of a complex one, which we haven't tested and which can change fast with the wavelength. The mean index rises by 0.6644 from 656 to 486 nm, for an Abbe number of 4.6, which doesn't count, since the crystal absorbs at or near those wavelengths.", "Sunlight (AM1.5G) offers 24.7 mA/cm² above the band gap of 1.63 eV, of which a film 500 nm thick on a mirror, with no reflection at its front, absorbs 19.2 by direct transitions. With only the radiative loss of a perfect absorber with that gap, a film's efficiency would be 23.4%.", "The remaining notes are on the crystal's structure and ground state.", "Learned potentials relaxed some other structures of this formula and put them higher, and DFT didn't calculate them, so one may still be lower."]}, "run_times": {"this_property": ["HSE06 single point with band energies (24 atoms, 30 k-points, bands at 4 k-points): 39 s on 32 vCPUs (AMD EPYC).", "r²SCAN+rVV10 single point with independent-particle optics, 2 runs (24 atoms, 30 k-points): 22 s (1 k-point for the optics, 36 empty bands) and 7.5 min (107 empty bands) on 16 vCPUs (AMD EPYC).", "Together these used 2.4 vCPU-hours."]}}